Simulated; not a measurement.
{"material": "amorphous SiO₂/largely crystalline HfO₂ with an oxide layer of 75% La and 25% Tl", "family": "dipole layers between amorphous silica and largely crystalline hafnia", "design": {"dopant": "Tl", "codopant": "La", "share": 75}, "added_cations_1e14_per_cm2": {"La": 5.44, "Tl": 1.81}, "method": "Learned potentials made this structure. NEP89 quenched the two films, and PET-MAD relaxed them, and then, with every mass set to 25 u, melted the middle of the stack at 5000 K, held it at 3200 K for 4.5 ps, cooled it to 1400 K in 9 ps and then to 100 K, and relaxed it. r²SCAN at 500 eV (PAW, Γ point, dipole correction) then relaxed it for up to 12 steps, towards 0.12 eV/Å. Atoms tagged 0 stayed where the potentials put them, and those tagged 2 moved as one body. The undoped stacks' and crystalline oxides' values were calculated beforehand in the DFT code, with the same PAW files. A threshold shift is the vacuum step of a blank, which is the same stack with a layer of HfO₂, less this stack's.", "check_against_measurements": "This method missed its check: for six elements, differences between mean shifts were 0.32 V off, where 0.25 was allowed and predicting no change gives 0.44. That supports a large change's direction, and not its size. The other quantities are unchecked. No measured shift was compared for Tl.", "limits": "There is no silicon channel, gate metal or fixed charge, and the layer was put at the interface by hand. The potentials have no explicit long-range electrostatics. PET-MAD's energies favour large dipoles more than r²SCAN's do, so it probably exaggerates differences between layers. The slab's free faces can set its gap. The melt's height is fixed by an assumed volume for each oxide, which the added thickness mostly repeats.", "note": "This is one small glass. Its step scatters from glass to glass by 0.6 to 1.2 V, depending on the layer, so only the mean of many is a prediction. A state's shares are as the DFT code divides it among the atoms, and another division would give other shares.", "zero_of_the_shifts": "The blank only adds HfO₂ to HfO₂, which should shift nothing, yet its vacuum step lies 0.26 ± 0.05 V from that of the stack with no layer, for an unknown cause. So the zero of these shifts is unsure by about that much, and those from the blank were mostly more negative than the measured ones.", "threshold_shift_of_all_cells_V": {"mean": -0.825, "standard_error": 0.069, "cells": 127, "mean_from_the_stack_with_no_layer": -0.556}, "r2SCAN": {"vacuum_step_hafnia_less_silica_eV": -0.838, "slab_gap_eV": 4.11, "highest_filled_state_shares": {"Si": 0.01, "O": 0.66, "Hf": 0.02, "La": 0.01, "Tl": 0.28}, "lowest_empty_state_shares": {"Si": 0.01, "O": 0.37, "Hf": 0.04, "La": 0.25, "Tl": 0.33}, "threshold_shift_V": -0.013, "largest_force_left_eV_per_angstrom": 0.07, "dopants": {"La": {"effective_coordination_number": 5.54, "oxygen_bond_angstrom": 2.409, "share_of_its_oxygens_on_Si": 0.38, "share_of_its_oxygens_on_Hf": 0.72}, "Tl": {"effective_coordination_number": 3.53, "oxygen_bond_angstrom": 2.691, "share_of_its_oxygens_on_Si": 0.75, "share_of_its_oxygens_on_Hf": 0.5}}, "Si_O_Si_bridges": 42, "oxygens_on_one_Si": 12, "O_O_bonds": 0}, "structure_from_the_learned_potentials": {"cell_angstrom": [10.5, 10.5, 29.0], "elements": "Si O Si O O O O O O Si O O O O Si Si O Si O Si O O O O Si O Si Si O O Si O O Si Si Si O O O Si O Si O O O Si Si Si Si O O O O O O O O O O O Si Si O O Si O O Si O O O O O O O Hf Hf O O Hf O O O Hf O O Hf O Hf O O Hf O Hf O O Hf Hf O O Hf O O Hf O O O O Hf Hf Hf O O O O O Hf O Hf O O O O O O O O Hf Hf O O O Hf Hf Hf O O O O O O Hf Hf O O La La La O Tl O La La O O Tl O La O O O O", "tags": "000101000011010100011110011110011111011001010010000110010001110111100011112121111121212121212111112212112121222211122122222112111221221212221222111111111111111111", "positions_angstrom": [[9.522, 5.212, 6.321], [1.116, 10.161, 7.531], [8.882, 2.516, 6.314], [10.417, 6.445, 18.227], [2.77, 6.05, 5.488], [8.713, 1.42, 10.25], [8.828, 3.955, 5.537], [6.67, 3.954, 8.887], [2.35, 8.626, 5.606], [1.227, 9.735, 5.942], [2.223, 6.884, 11.586], [8.432, 6.04, 12.187], [7.623, 1.512, 6.047], [4.135, 8.349, 9.886], [9.323, 7.994, 6.261], [3.461, 4.49, 9.066], [2.025, 3.406, 5.226], [4.542, 7.228, 8.771], [2.175, 1.933, 7.277], [2.73, 9.212, 9.996], [7.108, 10.07, 10.67], [0.826, 1.653, 9.542], [2.658, 4.778, 13.0], [5.944, 7.46, 7.953], [6.15, 8.318, 6.573], [2.367, 9.445, 11.584], [8.258, 1.831, 14.22], [10.388, 8.14, 9.269], [2.892, 0.131, 9.244], [8.635, 5.38, 7.688], [1.447, 2.0, 5.819], [9.576, 9.398, 9.887], [4.145, 8.116, 12.904], [5.009, 9.27, 13.683], [9.481, 5.662, 11.079], [1.945, 5.312, 11.662], [1.71, 0.561, 5.099], [4.254, 3.13, 9.367], [6.276, 8.474, 14.298], [3.375, 7.465, 6.057], [9.518, 6.581, 5.478], [6.536, 0.69, 11.726], [7.717, 8.217, 6.153], [4.47, 5.741, 9.372], [3.365, 7.484, 7.682], [2.111, 4.739, 6.202], [6.298, 4.019, 15.677], [8.258, 4.146, 8.664], [6.875, 0.624, 7.213], [3.033, 4.495, 7.498], [9.944, 7.774, 7.767], [5.378, 10.476, 12.622], [0.329, 4.957, 11.78], [5.924, 9.937, 6.665], [8.842, 2.826, 7.912], [1.468, 8.368, 9.417], [4.935, 7.755, 5.601], [0.576, 4.932, 6.701], [10.242, 9.147, 5.572], [6.959, 5.476, 15.409], [8.379, 10.466, 9.679], [5.779, 2.625, 9.36], [5.98, 1.523, 8.205], [10.002, 6.834, 10.138], [2.541, 8.148, 12.576], [9.003, 4.36, 10.124], [7.587, 1.233, 12.855], [1.67, 0.915, 8.429], [10.326, 1.927, 5.942], [8.086, 10.448, 8.058], [2.312, 4.589, 10.232], [4.807, 3.712, 15.111], [5.914, 9.073, 17.25], [9.64, 2.546, 13.741], [1.469, 4.635, 23.897], [1.445, 10.393, 18.475], [8.474, 6.08, 22.367], [0.057, 9.031, 17.958], [6.345, 6.48, 18.085], [1.5, 5.122, 18.378], [1.453, 8.895, 20.032], [1.684, 8.057, 13.917], [6.717, 2.245, 21.891], [10.118, 2.498, 19.662], [1.462, 2.192, 23.834], [6.2, 3.909, 17.311], [3.218, 3.488, 23.473], [6.534, 0.99, 18.194], [6.719, 3.495, 23.477], [3.227, 3.89, 18.064], [4.972, 9.886, 23.893], [3.209, 2.527, 19.762], [10.216, 7.487, 21.876], [3.152, 7.744, 19.818], [8.702, 0.798, 15.386], [1.529, 6.328, 20.193], [10.212, 7.804, 19.673], [6.264, 7.445, 16.05], [6.722, 10.214, 22.08], [8.475, 9.892, 23.891], [4.946, 10.251, 18.642], [3.222, 4.959, 22.082], [8.418, 6.328, 20.17], [6.762, 7.558, 19.818], [10.218, 10.214, 22.07], [1.723, 0.377, 16.411], [3.217, 2.238, 21.886], [8.491, 1.17, 20.286], [4.972, 0.829, 22.371], [10.222, 8.741, 23.46], [1.47, 0.826, 22.359], [10.211, 2.241, 21.88], [10.27, 1.181, 18.162], [3.433, 1.178, 18.242], [5.093, 3.546, 19.828], [8.47, 2.199, 23.843], [4.972, 6.077, 22.37], [1.726, 5.627, 16.18], [3.223, 8.74, 23.464], [6.732, 7.493, 21.885], [3.225, 7.486, 21.881], [3.224, 10.21, 22.073], [4.966, 4.638, 23.901], [4.294, 6.504, 15.574], [4.942, 6.239, 20.252], [1.471, 7.444, 23.829], [8.311, 8.764, 19.436], [3.077, 4.833, 14.969], [6.806, 2.234, 19.757], [8.482, 7.449, 23.842], [6.721, 4.965, 22.088], [8.332, 3.525, 19.354], [8.47, 0.833, 22.365], [1.471, 6.072, 22.363], [4.849, 5.069, 18.541], [4.965, 2.195, 23.847], [1.42, 3.622, 19.852], [4.977, 7.445, 23.84], [8.471, 4.643, 23.898], [10.221, 4.959, 22.077], [5.06, 8.779, 19.972], [6.727, 8.742, 23.47], [10.217, 3.489, 23.469], [1.473, 9.886, 23.884], [3.24, 6.456, 18.254], [3.766, 1.452, 15.881], [2.516, 8.034, 16.095], [0.25, 2.178, 15.991], [4.075, 9.861, 14.872], [6.025, 5.905, 12.517], [6.018, 1.987, 10.849], [8.389, 9.924, 17.342], [10.297, 2.402, 11.324], [7.248, 2.888, 14.979], [10.463, 3.809, 17.75], [9.595, 6.602, 14.434], [8.185, 7.7, 16.4], [8.51, 5.288, 17.78], [2.28, 2.974, 15.224], [3.176, 9.146, 18.174], [1.531, 1.119, 20.158], [4.964, 1.04, 20.291]]}, "structure_after_r2SCAN": {"cell_angstrom": [10.5, 10.5, 29.0], "elements": "Si O Si O O O O O O Si O O O O Si Si O Si O Si O O O O Si O Si Si O O Si O O Si Si Si O O O Si O Si O O O Si Si Si Si O O O O O O O O O O O Si Si O O Si O O Si O O O O O O O Hf Hf O O Hf O O O Hf O O Hf O Hf O O Hf O Hf O O Hf Hf O O Hf O O Hf O O O O Hf Hf Hf O O O O O Hf O Hf O O O O O O O O Hf Hf O O O Hf Hf Hf O O O O O O Hf Hf O O La La La O Tl O La La O O Tl O La O O O O", "tags": "000101000011010100011110011110011111011001010010000110010001110111100011112121111121212121212111112212112121222211122122222112111221221212221222111111111111111111", "positions_angstrom": [[9.522, 5.212, 6.321], [1.116, 10.161, 7.531], [8.882, 2.516, 6.314], [10.602, 6.209, 17.943], [2.77, 6.05, 5.488], [8.683, 1.4, 10.25], [8.828, 3.955, 5.537], [6.67, 3.954, 8.887], [2.35, 8.626, 5.606], [1.227, 9.735, 5.942], [2.163, 6.872, 11.48], [8.463, 6.071, 12.148], [7.623, 1.512, 6.047], [4.159, 8.373, 9.858], [9.323, 7.994, 6.261], [3.469, 4.484, 9.05], [2.025, 3.406, 5.226], [4.542, 7.228, 8.771], [2.175, 1.933, 7.277], [2.756, 9.234, 9.963], [7.094, 9.997, 10.575], [0.8, 1.629, 9.513], [2.755, 4.728, 12.825], [5.944, 7.46, 7.953], [6.15, 8.318, 6.573], [2.406, 9.445, 11.549], [8.379, 1.594, 14.078], [10.416, 8.144, 9.259], [2.914, 0.159, 9.224], [8.635, 5.38, 7.688], [1.447, 2.0, 5.819], [9.598, 9.39, 9.884], [4.149, 7.957, 12.76], [5.1, 9.047, 13.52], [9.505, 5.676, 11.051], [1.946, 5.298, 11.568], [1.71, 0.561, 5.099], [4.264, 3.135, 9.376], [6.394, 8.211, 14.005], [3.375, 7.465, 6.057], [9.518, 6.581, 5.478], [6.521, 0.587, 11.647], [7.717, 8.217, 6.153], [4.46, 5.744, 9.374], [3.365, 7.484, 7.682], [2.111, 4.739, 6.202], [6.467, 3.797, 15.478], [8.258, 4.146, 8.664], [6.875, 0.624, 7.213], [3.033, 4.495, 7.498], [9.944, 7.774, 7.767], [5.368, 10.334, 12.525], [0.339, 4.945, 11.755], [5.924, 9.937, 6.665], [8.842, 2.826, 7.912], [1.493, 8.396, 9.38], [4.935, 7.755, 5.601], [0.576, 4.932, 6.701], [10.242, 9.147, 5.572], [7.129, 5.243, 15.176], [8.394, 10.446, 9.666], [5.784, 2.615, 9.365], [5.98, 1.523, 8.205], [10.065, 6.82, 10.106], [2.546, 8.105, 12.477], [8.998, 4.382, 10.109], [7.586, 1.052, 12.783], [1.67, 0.915, 8.429], [10.326, 1.927, 5.942], [8.086, 10.448, 8.058], [2.26, 4.575, 10.137], [5.001, 3.49, 14.856], [6.155, 8.818, 17.039], [9.725, 2.364, 13.576], [1.662, 4.401, 23.602], [1.63, 10.175, 18.207], [8.667, 5.846, 22.072], [0.29, 8.774, 17.665], [6.53, 6.261, 17.811], [1.673, 4.89, 18.116], [1.643, 8.675, 19.767], [1.696, 8.047, 13.816], [6.91, 2.011, 21.596], [10.298, 2.269, 19.386], [1.656, 1.958, 23.539], [6.358, 3.695, 17.102], [3.411, 3.254, 23.178], [6.722, 0.78, 17.899], [6.912, 3.26, 23.182], [3.408, 3.67, 17.777], [5.165, 9.652, 23.598], [3.401, 2.306, 19.478], [10.409, 7.253, 21.581], [3.346, 7.534, 19.548], [8.909, 0.513, 15.142], [1.71, 6.107, 19.911], [10.417, 7.563, 19.395], [6.452, 7.22, 15.807], [6.915, 9.98, 21.785], [8.668, 9.658, 23.596], [5.147, 10.033, 18.365], [3.415, 4.724, 21.786], [8.599, 6.093, 19.87], [6.954, 7.349, 19.534], [10.412, 9.98, 21.775], [1.905, 0.172, 16.16], [3.41, 2.003, 21.59], [8.671, 0.942, 19.983], [5.165, 0.595, 22.076], [10.415, 8.507, 23.164], [1.663, 0.592, 22.064], [10.404, 2.007, 21.584], [10.451, 0.938, 17.894], [3.64, 0.966, 17.959], [5.263, 3.332, 19.56], [8.663, 1.965, 23.548], [5.165, 5.843, 22.075], [1.905, 5.397, 15.943], [3.417, 8.506, 23.168], [6.925, 7.259, 21.59], [3.419, 7.252, 21.586], [3.417, 9.976, 21.778], [5.159, 4.404, 23.606], [4.483, 6.264, 15.363], [5.138, 6.026, 19.967], [1.665, 7.21, 23.534], [8.53, 8.531, 19.19], [3.258, 4.616, 14.754], [6.986, 2.019, 19.469], [8.675, 7.215, 23.547], [6.914, 4.731, 21.793], [8.516, 3.3, 19.095], [8.663, 0.599, 22.07], [1.664, 5.838, 22.068], [5.02, 4.861, 18.275], [5.158, 1.961, 23.552], [1.609, 3.396, 19.581], [5.17, 7.211, 23.545], [8.664, 4.409, 23.603], [10.414, 4.725, 21.782], [5.258, 8.566, 19.702], [6.92, 8.508, 23.174], [10.411, 3.255, 23.174], [1.666, 9.652, 23.589], [3.409, 6.242, 17.996], [3.945, 1.24, 15.604], [2.649, 7.801, 15.915], [0.436, 1.947, 15.744], [4.261, 9.572, 14.802], [6.094, 5.797, 12.421], [6.0, 1.927, 10.836], [8.591, 9.701, 17.114], [10.302, 2.445, 11.266], [7.441, 2.633, 14.915], [10.64, 3.566, 17.484], [9.824, 6.48, 14.329], [8.373, 7.497, 16.108], [8.684, 5.049, 17.542], [2.448, 2.754, 14.912], [3.373, 8.937, 17.923], [1.727, 0.895, 19.874], [5.165, 0.813, 19.998]]}, "run_times": ["melt and quench of 2 cells with the learned potential PET-MAD, 64 runs (162 atoms): 4,202 to 8,250 s each on 4 vCPUs (AMD EPYC).", "r²SCAN relaxation, 127 runs (162 atoms): 141 to 1,299 s each on 16 vCPUs (AMD EPYC, Intel Xeon).", "HSE06 single point, 4 runs (162 atoms): 503 to 770 s each on 16 vCPUs (AMD EPYC, Intel Xeon)."]}